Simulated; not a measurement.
{"formula": "Y3SiTe2", "space_group": "Immm", "property": "surface energy and work function", "of": {"face": "(0 1 0)", "termination": "Y3SiTe2, with Y3SiTe2 at 3.01 Å beneath it as cut"}, "method": {"name": "r²SCAN+rVV10 on a slab", "program": "dft", "known_error": "In our r²SCAN tests, work functions were 0.2 eV too low on average and up to 0.7 (37 faces of 16 crystals), and five elements' mean surface energies within 21% of measurement; compounds' are untested."}, "notes": ["The surface stress is rough: in our test on one face of a metal, it went from 0.8 to 1.9 N/m with the mesh and the thickness.", "The cut breaks 7.2 Y–Te (3.03 Å) and 3.6 Y–Si (3.01 Å) bonds per nm², for the two new faces together.", "The slab is bare and stoichiometric. A learned potential (PET-OMat) chose its cut and starting positions, from which r²SCAN+rVV10 relaxed it. A reconstruction may have been missed, and no other thickness was tried.", "The values leave out spin–orbit coupling."], "structure": {"cell": {"a": 4.247, "b": 6.022, "c": 13.027}, "sites": [["Y", "2a", 0, 0, 0], ["Y", "4i", 0, 0, 0.3546], ["Si", "2d", 0.5, 0, 0.5], ["Te", "4j", 0.5, 0, 0.1735]], "relaxed_in": "r²SCAN+rVV10", "starting_structure": "a calculated one, made by putting other elements into a structure from the Materials Project or the Crystallography Open Database and relaxing it with the learned potential PET-OMat", "slab": {"atoms": 30, "thickness_A": 15.1, "surface_cell": {"a": 4.25, "b": 13.03, "gamma": 90.0}}}, "values": {"surface_energy_J_per_m2": 0.7, "work_function_eV": 3.18, "tensile_surface_stress_averaged_over_directions_N_per_m": 1.3, "outer_atoms_move_out_from_slab_middle_A": {"Y": {"least": -0.34, "greatest": -0.08}, "Te": 0.22, "Si": -0.08}}, "ground_state": {"method": "r²SCAN+rVV10", "program": "dft", "energy_above_hull_meV_per_atom": 20, "magnetic_order": "none"}, "notes_on_the_results": {"notes": ["The remaining notes are on the crystal's structure and ground state.", "The crystal lies 20 meV per atom above another structure of this formula, one built by analogy with a form of Nd₃SiTe₂, in space group Fddd."]}, "run_times": {"this_property": ["The learned potential PET-OMat, first guess at the structure, which DFT may not use (6 atoms): 17 s on 4 vCPUs (AMD EPYC).", "The learned potential PET-OMat, screening and relaxations of candidate slabs, 3 runs (at most 112 atoms): from 19 s (1 face) to 2.0 min (14 faces) on 16 vCPUs, summing to 2.8 min.", "r²SCAN+rVV10 relaxation in a fixed cell, 5 runs (cell with vacuum): from 11 s (12 atoms, 54 k-points, 4 steps) to 76 s (36 atoms, 25 k-points, 4 steps) on 16 vCPUs, summing to 4.2 min.", "r²SCAN+rVV10 single point, 9 runs: from 13 s (6 atoms, 1,430 k-points) to 2.5 min (36 atoms, 56 k-points, cell with vacuum) on 16 vCPUs, summing to 7.8 min.", "Together these used 4.0 vCPU-hours.", "These runs were for 5 cuts of its faces together."]}}